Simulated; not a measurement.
{"formula": "K3La2CeS6", "space_group": "C2/m", "property": "refractive index and optical absorption", "method": {"name": "r²SCAN+rVV10 by independent particles, moved to HSE06's gap, without excitons, local fields, phonons or spin–orbit coupling", "program": "dft", "known_error": "We have no test on magnets, and in our tests on 54 other crystals with direct gaps over 1.2 eV, it missed the refractive index measured below the gap by 3% on average."}, "notes": ["Spin–orbit coupling, which is left out, splits a partly filled f shell, and may change the gap and this spectrum markedly.", "The onsets share the error of HSE06's gap. We have no test on such magnets, and in our tests on 44 magnetic insulators of 3d metals HSE06 missed the measured gap by 0.7 eV on average.", "Coordinates of k are in the reciprocal axes of the conventional cell.", "The remaining notes are on the crystal's structure and ground state.", "r²SCAN leaves the 4f electron of trivalent Ce at the Fermi level, which can make an insulator a metal. A partly filled 4f shell has several states in r²SCAN, and a calculation can end in one that is up to 0.1 eV per atom above the lowest.", "r²SCAN+rVV10 can choose the wrong magnetic order, or give one to a crystal that really has none."], "caution": "Some of these results are doubtful; see the notes after them.", "values": {"refractive_index_at_long_wavelengths": 1.99, "electronic_permittivity": 3.96, "refractive_index_at_589_nm": 2.04, "refractive_index_at_589_nm_by_polarisation": {"perpendicular to the ab plane": 1.97, "along a": 2.08, "along b": 2.08}, "birefringence_at_long_wavelengths": 0.097, "birefringence_at_589_nm": 0.111, "abbe_number": 26, "onset_of_direct_absorption_at_1_per_μm_eV": 3.14, "onset_above_band_gap_eV": 0.11, "onset_of_direct_absorption_at_10_per_μm_eV": 5.4, "direct_absorption_at_589_nm_per_μm": 0, "efficiency_of_an_ideal_solar_cell_0.5_μm_thick_by_direct_absorption_percent": 2.1}, "structure": {"cell": {"a": 7.369, "b": 12.765, "c": 7.659, "beta": 108.71}, "sites": [["K", "2a", 0, 0, 0], ["K", "4g", 0, 0.3334, 0], ["La", "4h", 0, 0.1667, 0.5], ["Ce", "2d", 0, 0.5, 0.5], ["S", "4i", 0.24, 0, 0.7113], ["S", "8j", 0.2357, 0.3347, 0.7115]], "relaxed_in": "r²SCAN+rVV10", "starting_structure": "a calculated one from the Alexandria database"}, "ground_state": {"method": "r²SCAN+rVV10", "program": "dft", "energy_above_hull_meV_per_atom": 0, "magnetic_order": "ferromagnetic", "kind_of_order_is_decided_in_this_method": false}, "notes_on_the_results": {"notes": ["Every transition is moved up by 2.14 eV, which makes the least direct gap 3.03 eV, as in HSE06. That is also its band gap.", "The transition across r²SCAN+rVV10's least direct gap, at the zone-boundary point k = (0, 1, 0), is weak: its Kane energy 2|p|²/m is 0.01 eV, as a mean over polarisations. The first transition at that point whose mean Kane energy is 1 eV or more lies 2.32 eV higher.", "Some polarisation reaches 1 per μm at 3.13 eV, but from 4.39 to 5.30 eV none does, and only at 5.34 eV do they all. The first polarisation lies along b and the last perpendicular to the ab plane, 90° apart. In between, the strongest absorption falls back to 0.06 per μm, at 4.98 eV.", "Up to 10 eV, the mean ε₂, smoothed by 0.1 eV, has peaks of 5.2 at 6.1 eV, 5.2 at 6.8 eV and 7.3 at 8.9 eV.", "Sunlight (AM1.5G) offers 1.7 mA/cm² above the band gap of 3.03 eV, of which a film 500 nm thick on a mirror, with no reflection at its front, absorbs 0.9. With only the radiative loss of a perfect absorber with that gap, a film's efficiency would be 2.1%. That is as uncertain as the absorption near the edge.", "The shift exceeds the gap that it corrects, so the strength of the absorption near the edge is uncertain. Where that absorption is strong, the index is uncertain too, even at long wavelengths. In a magnet one shift for all transitions is crude, and those within an ion's own shell, which colour many such crystals, are missing. r²SCAN+rVV10 misplaces the f levels of La and Ce, so the transitions from or to them are unreliable.", "A weaker band lies below the main absorption, and the onset at 1 per μm may be either's.", "The remaining notes are on the crystal's structure and ground state.", "The magnetic order is undecided, since the lowest states are too close to rank with confidence. The spins lie 7.4 Å or more apart and hardly couple, so they would be paramagnetic at all but the lowest temperatures.", "Beside the open 4f shell of trivalent Ce, the gap in r²SCAN+rVV10 usually opens at the 4f levels, and one of this size was typically a third of HSE06's in our tests."]}, "run_times": {"this_property": ["HSE06 single point with band energies (12 atoms, 3×3×3 k-mesh, bands at 5 k-points, spin-polarised): 4.6 min on 16 vCPUs (AMD EPYC).", "r²SCAN+rVV10 single point with independent-particle optics, 2 runs (12 atoms, 120 k-points, spin-polarised): 53 s (1 k-point for the optics, 56 empty bands) and 10 min (97 empty bands, k·p interpolation between the k-points) on 16 vCPUs (AMD EPYC).", "Together these used 4.2 vCPU-hours."]}}